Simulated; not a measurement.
{"formula": "Cu4NiSi2S7", "space_group": "P1", "property": "a calculation that gave no result", "of": {"calculation": "the dielectric response"}, "method": {"name": "the dielectric response, for the crystal as relaxed in r²SCAN", "program": "dft"}, "notes": ["Perturbation theory here doesn't take r²SCAN with spin. So this calculation moves atoms for the vibrations and the Born charges, and takes the electronic permittivity from HSE06, or failing that from PBEsol. It also repeats the whole in PBEsol, for comparison. But where the gap on the k-mesh is under 0.3 eV, it first relaxes the crystal again, with a U or in PBEsol, and in PBEsol perturbation theory gives everything.", "The remaining notes are on the crystal's structure and ground state.", "r²SCAN can choose the wrong magnetic order, or give one to a crystal that really has none."], "caution": "The crystal's structure or ground state is in some doubt; see the notes after the results.", "structure": {"cell": {"a": 5.259, "b": 6.297, "c": 8.149, "alpha": 97.34, "beta": 91.12, "gamma": 114.22}, "sites": [["Cu", "1a", 0, 0, 0], ["Cu", "1a", 0.13, 0.2935, 0.4271], ["Cu", "1a", 0.4179, 0.8525, 0.2955], ["Cu", "1a", 0.5774, 0.1567, 0.7214], ["Ni", "1a", 0.3073, 0.6054, 0.8704], ["Si", "1a", 0.7184, 0.4239, 0.1436], ["Si", "1a", 0.8825, 0.7225, 0.5755], ["S", "1a", 0.0859, 0.7016, 0.0808], ["S", "1a", 0.2361, 0.0014, 0.507], ["S", "1a", 0.4003, 0.3008, 0.9424], ["S", "1a", 0.5589, 0.5693, 0.3618], ["S", "1a", 0.6937, 0.8561, 0.7685], ["S", "1a", 0.8019, 0.1437, 0.2093], ["S", "1a", 0.9748, 0.4462, 0.6494]], "relaxed_in": "r²SCAN", "starting_structure": "a measured one from the Crystallography Open Database"}, "ground_state": {"method": "r²SCAN", "program": "dft", "energy_above_hull_meV_per_atom": 4, "magnetic_order": "antiferromagnetic"}, "notes_on_the_results": {"notes": ["In r²SCAN the gap is under 0.3 eV, so the crystal was relaxed again in r²SCAN+U, with a U of 2.4 eV on Ni. Its cell is then 0.6% larger, and its gap on the k-mesh is 0.63 eV. HSE06 gave no electronic permittivity. The response to a field didn't converge with the k-points of our usual mesh, and no finer one was run. PBEsol+U gave none either. In PBEsol+U the crystal has no gap, so it screens a steady field completely.", "The remaining notes are on the crystal's structure and ground state.", "The crystal's relaxation began in space group C2 with 14 atoms in the primitive cell, and didn't keep that symmetry.", "The pattern of the opposed spins is in doubt, since the order that was lowest in rougher runs seems to lack a change of structure by which the ground state gained.", "Calculated moments can open a gap as narrow as this crystal's in one that is really a metal, as r²SCAN's do in TaSe₂, though a real gap may also be wider."]}, "run_times": {"this_calculation": ["r²SCAN+U single point, 3 runs (28 atoms, spin-polarised): from 35 s (36 k-points) to 65 s (96 k-points) on 16 vCPUs (AMD EPYC), summing to 2.7 min.", "r²SCAN+U relaxation (28 atoms, 45 k-points, spin-polarised, 6 steps): 58 s on 16 vCPUs (AMD EPYC).", "r²SCAN+U single point with band energies, 3 runs (28 atoms, 96 k-points, spin-polarised): from 87 s (bands at 30 k-points) to 3.5 min (bands at 185 k-points) on 16 vCPUs (AMD EPYC), summing to 7.3 min.", "r²SCAN+U single point with Berry-phase polarisation, 85 runs (28 atoms, 96 k-points, spin-polarised): 6.2 to 20 min each on 16 vCPUs, summing to 12 h.", "HSE06 single point (28 atoms, 24 k-points, spin-polarised): 2.3 min on 16 vCPUs (AMD EPYC).", "HSE06 DFPT permittivity and Born charges with their ground state (28 atoms, 24 k-points, spin-polarised): 3.2 h on 32 vCPUs (AMD EPYC).", "PBEsol+U single point, 3 runs (28 atoms, spin-polarised): from 30 s (36 k-points) to 3.3 min (200 k-points) on 16 vCPUs (AMD EPYC), summing to 4.6 min.", "PBEsol+U search for the lowest filling of the orbitals (28 atoms, 8 k-points, spin-polarised, light settings): 8.7 min on 4 vCPUs (AMD EPYC).", "PBEsol+U single point with band energies (28 atoms, 200 k-points, bands at 286 k-points, spin-polarised): 4.9 min on 16 vCPUs (AMD EPYC).", "Together these used 302 vCPU-hours."]}}